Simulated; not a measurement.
{"series": "The ions of MoCp₂₋ₙClₙ, in the gas", "what_changes": "the number of Cp ligands that Cl replaces, n", "about": "These values are gathered from the members' own records, and the series may have further members that aren't given here. A pair of members is compared in the methods that have both. The methods disagree on it if two put it in opposite orders, each by more than any stated margin, and it's otherwise too close to tell if one is within that margin. Signs are counted likewise. A percentage is null where the mean size is within the margin. Agreement between methods doesn't show that they're right.", "quantities": [{"quantity": "the vertical ionisation energy, in eV", "methods_and_checks": ["Single points in PySCF, in a triple-zeta basis with diffuse functions (quadruple zeta for CCSD(T)), on ωB97X-D3(BJ) structures, with a shared spin–orbit shift and, unless the value is vertical, zero-point energy. A member may never have been made. The check that follows covers only the members that are marked as within it. On 24 measured vertical ionisation energies of transition metals' compounds (d⁰ and d¹⁰ halides and oxides, metallocenes and two carbonyls), ωB97M-V is off by a mean of 0.22 eV (2.3%), which passes the limit of 5% that was set beforehand, as do its trends."], "members": [{"member": "MoCp2", "note": "It's within the check.", "ωB97M-V": 5.93, "PBE0-D3(BJ)": 5.87, "r²SCAN-D4": 5.92, "B2GP-PLYP-D3(BJ)": 5.98}, {"member": "MoCpCl", "ωB97M-V": 6.81, "PBE0-D3(BJ)": 6.67, "r²SCAN-D4": 6.65, "B2GP-PLYP-D3(BJ)": 6.78, "CCSD(T)": 6.81}, {"member": "MoCl2", "ωB97M-V": 8.88, "PBE0-D3(BJ)": 8.83, "r²SCAN-D4": 8.67, "B2GP-PLYP-D3(BJ)": 8.73, "CCSD(T)": 8.78}], "agreement": {"margin": 0.05, "all methods": {"on_each_member's_sign": {"agree": 3, "disagree": 0}, "on_each_pair's_order": {"agree": 3, "disagree": 0}}, "PBE0-D3(BJ) against ωB97M-V": {"on_each_member's_sign": {"agree": 3, "disagree": 0}, "on_each_pair's_order": {"agree": 3, "disagree": 0}, "mean_difference": -0.0833, "mean_absolute_difference_as_percent_of_the_mean_size": 1.2, "mean_absolute_difference_in_changes_between_members_as_percent_of_their_mean_size": 3.1}, "r²SCAN-D4 against ωB97M-V": {"on_each_member's_sign": {"agree": 3, "disagree": 0}, "on_each_pair's_order": {"agree": 3, "disagree": 0}, "mean_difference": -0.127, "mean_absolute_difference_as_percent_of_the_mean_size": 1.8, "mean_absolute_difference_in_changes_between_members_as_percent_of_their_mean_size": 6.8}, "B2GP-PLYP-D3(BJ) against ωB97M-V": {"on_each_member's_sign": {"agree": 3, "disagree": 0}, "on_each_pair's_order": {"agree": 3, "disagree": 0}, "mean_difference": -0.0433, "mean_absolute_difference_as_percent_of_the_mean_size": 1.1, "mean_absolute_difference_in_changes_between_members_as_percent_of_their_mean_size": 6.8}, "CCSD(T) against ωB97M-V": {"on_each_member's_sign": {"agree": 2, "disagree": 0}, "on_each_pair's_order": {"agree": 1, "disagree": 0}, "mean_difference": -0.05, "mean_absolute_difference_as_percent_of_the_mean_size": 0.6, "mean_absolute_difference_in_changes_between_members_as_percent_of_their_mean_size": 4.8}}}, {"quantity": "the adiabatic ionisation energy, in eV", "methods_and_checks": ["Single points in PySCF, in a triple-zeta basis with diffuse functions (quadruple zeta for CCSD(T)), on ωB97X-D3(BJ) structures, with a shared spin–orbit shift and, unless the value is vertical, zero-point energy. A member may never have been made. Each ion has the lowest form that any start reached. Other isomers weren't searched for, and may lie lower. The check that follows covers only the members that are marked as within it. On 23 measured adiabatic ionisation energies of transition metals' compounds (small oxides, carbonyls, Cp compounds and three monofluorides), ωB97M-V is off by a mean of 0.22 eV (2.9%), which passes the limit of 5% that was set beforehand, as do its trends."], "members": [{"member": "MoCp2", "note": "It's within the check.", "ωB97M-V": 5.86, "PBE0-D3(BJ)": 5.81, "r²SCAN-D4": 5.84, "B2GP-PLYP-D3(BJ)": 5.9}, {"member": "MoCpCl", "ωB97M-V": 6.64, "PBE0-D3(BJ)": 6.5, "r²SCAN-D4": 6.48, "B2GP-PLYP-D3(BJ)": 6.59, "CCSD(T)": 6.62}, {"member": "MoCl2", "ωB97M-V": 8.69, "PBE0-D3(BJ)": 8.64, "r²SCAN-D4": 8.52, "B2GP-PLYP-D3(BJ)": 8.56, "CCSD(T)": 8.62}], "agreement": {"margin": 0.05, "all methods": {"on_each_member's_sign": {"agree": 3, "disagree": 0}, "on_each_pair's_order": {"agree": 3, "disagree": 0}}, "PBE0-D3(BJ) against ωB97M-V": {"on_each_member's_sign": {"agree": 3, "disagree": 0}, "on_each_pair's_order": {"agree": 3, "disagree": 0}, "mean_difference": -0.08, "mean_absolute_difference_as_percent_of_the_mean_size": 1.1, "mean_absolute_difference_in_changes_between_members_as_percent_of_their_mean_size": 3.2}, "r²SCAN-D4 against ωB97M-V": {"on_each_member's_sign": {"agree": 3, "disagree": 0}, "on_each_pair's_order": {"agree": 3, "disagree": 0}, "mean_difference": -0.117, "mean_absolute_difference_as_percent_of_the_mean_size": 1.7, "mean_absolute_difference_in_changes_between_members_as_percent_of_their_mean_size": 5.3}, "B2GP-PLYP-D3(BJ) against ωB97M-V": {"on_each_member's_sign": {"agree": 3, "disagree": 0}, "on_each_pair's_order": {"agree": 3, "disagree": 0}, "mean_difference": -0.0467, "mean_absolute_difference_as_percent_of_the_mean_size": 1.0, "mean_absolute_difference_in_changes_between_members_as_percent_of_their_mean_size": 6.0}, "CCSD(T) against ωB97M-V": {"on_each_member's_sign": {"agree": 2, "disagree": 0}, "on_each_pair's_order": {"agree": 1, "disagree": 0}, "mean_difference": -0.045, "mean_absolute_difference_as_percent_of_the_mean_size": 0.6, "mean_absolute_difference_in_changes_between_members_as_percent_of_their_mean_size": 2.4}}}, {"quantity": "the adiabatic electron affinity, in eV", "methods_and_checks": ["Single points in PySCF, in a triple-zeta basis with diffuse functions (quadruple zeta for CCSD(T)), on ωB97X-D3(BJ) structures, with a shared spin–orbit shift and, unless the value is vertical, zero-point energy. A member may never have been made. Each ion has the lowest form that any start reached. Other isomers weren't searched for, and may lie lower. The check that follows covers only the members that are marked as within it. On 36 measured adiabatic electron affinities of transition metals' compounds (mostly oxides and carbonyls, with only two halides), ωB97M-V is off by a mean of 0.20 eV (9.8%), which passes the limit of 12% that was set beforehand, as do its trends."], "members": [{"member": "MoCp2", "note": "It's within the check.", "ωB97M-V": 0.45, "PBE0-D3(BJ)": 0.49, "r²SCAN-D4": 0.5, "B2GP-PLYP-D3(BJ)": 0.76}, {"member": "MoCpCl", "ωB97M-V": 0.92, "PBE0-D3(BJ)": 0.74, "r²SCAN-D4": 0.75, "B2GP-PLYP-D3(BJ)": 0.99, "CCSD(T)": 1.02}, {"member": "MoCl2", "ωB97M-V": 2.35, "PBE0-D3(BJ)": 2.38, "r²SCAN-D4": 2.34, "B2GP-PLYP-D3(BJ)": 2.36, "CCSD(T)": 2.45}], "agreement": {"margin": 0.05, "all methods": {"on_each_member's_sign": {"agree": 3, "disagree": 0}, "on_each_pair's_order": {"agree": 3, "disagree": 0}}, "PBE0-D3(BJ) against ωB97M-V": {"on_each_member's_sign": {"agree": 3, "disagree": 0}, "on_each_pair's_order": {"agree": 3, "disagree": 0}, "mean_difference": -0.0367, "mean_absolute_difference_as_percent_of_the_mean_size": 6.7, "mean_absolute_difference_in_changes_between_members_as_percent_of_their_mean_size": 11.6}, "r²SCAN-D4 against ωB97M-V": {"on_each_member's_sign": {"agree": 3, "disagree": 0}, "on_each_pair's_order": {"agree": 3, "disagree": 0}, "mean_difference": -0.0433, "mean_absolute_difference_as_percent_of_the_mean_size": 6.2, "mean_absolute_difference_in_changes_between_members_as_percent_of_their_mean_size": 11.6}, "B2GP-PLYP-D3(BJ) against ωB97M-V": {"on_each_member's_sign": {"agree": 3, "disagree": 0}, "on_each_pair's_order": {"agree": 3, "disagree": 0}, "mean_difference": 0.13, "mean_absolute_difference_as_percent_of_the_mean_size": 10.5, "mean_absolute_difference_in_changes_between_members_as_percent_of_their_mean_size": 15.8}, "CCSD(T) against ωB97M-V": {"on_each_member's_sign": {"agree": 2, "disagree": 0}, "on_each_pair's_order": {"agree": 1, "disagree": 0}, "mean_difference": 0.1, "mean_absolute_difference_as_percent_of_the_mean_size": 6.1, "mean_absolute_difference_in_changes_between_members_as_percent_of_their_mean_size": 0.0}}}, {"quantity": "the peak of the total cross section for ionisation by electrons, in Å²", "methods_and_checks": ["The binary-encounter-Bethe (BEB) model, on PySCF's Hartree–Fock orbitals with its threshold moved to DFT's ionisation energy, or on G₀W₀'s levels from ωB97X-D3(BJ). Both have core potentials beyond Ne. On 1 measured peak cross section of a transition metal's compound, BEB on Hartree–Fock's levels is off by 0.30 Å² (2.0%), but that is too few to judge."], "members": [{"member": "MoCp2", "BEB on Hartree–Fock's levels": 27.6, "BEB on G₀W₀'s levels": 32.4}, {"member": "MoCpCl", "BEB on Hartree–Fock's levels": 18.9, "BEB on G₀W₀'s levels": 22.0}, {"member": "MoCl2", "BEB on Hartree–Fock's levels": 11.1, "BEB on G₀W₀'s levels": 12.7}], "agreement": {"BEB on G₀W₀'s levels against BEB on Hartree–Fock's levels": {"on_each_member's_sign": {"agree": 3, "disagree": 0}, "on_each_pair's_order": {"agree": 3, "disagree": 0}, "mean_difference": 3.17, "mean_absolute_difference_as_percent_of_the_mean_size": 16.5, "mean_absolute_difference_in_changes_between_members_as_percent_of_their_mean_size": 19.4}}}, {"quantity": "the mean static electronic polarisability, in Å³", "methods_and_checks": ["ωB97M-V without its VV10 term, in PySCF, with all electrons in x2c-TZVPPall and diffuse functions. The polarisability is the electronic part alone, from the dipole in small static fields. The check that follows covers only the members that are marked as within it. On 16 measured polarisabilities (of hydrides, halides, three metallocenes and OsO4), ωB97M-V is off by a mean of 0.31 Å³ (3.6%), which passes the limit of 6% that was set beforehand, as do its trends."], "members": [{"member": "MoCp2", "ωB97M-V": 20.5}, {"member": "MoCpCl", "ωB97M-V": 15.3}, {"member": "MoCl2", "ωB97M-V": 10.7}]}]}